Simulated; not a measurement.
{"material": "P6₃/mmc Cr₂AlC(0001) on Pm-3m TbHg(111)", "family": "joints between two conductors", "design": {"substrate": "TbHg", "film": "Cr2AlC", "fit": 1}, "method": "One abrupt interface between two stoichiometric slabs in vacuum, at 0 K, with the film strained to the substrate. Indices are on the axes of each space group's standard setting. Each crystal was relaxed beforehand in r²SCAN+rVV10 in VASP. The learned potential PET-MAD ranked its faces and endings, and with D3 chose the arrangement, and but for magnetic metals and some other magnets set the film's thinning and inner displacements and each slab's far face, which DFT holds as they are. r²SCAN+rVV10 in our DFT code (PAW, 480 eV, dipole correction) relaxed up to 6 Å on each side of the interface, and the same atoms of each slab alone, for up to three pairs of endings. The values are those of the pair with the highest work of separation less the cost of its two cuts, which is the potential's less what the bare slabs gain in DFT.", "check_against_measurements": {"summary": "The works were compared with published values for 30 pairs. The 6 pairs of solid elements, whose values rest on estimated surface energies, were 0.27 J/m² off (root mean square), but the 24 of a metal on a carbide, nitride or boride, mostly measured as liquid drops and then raised by 28% (the median by which the solid metals' calculated surface energies exceed their liquids' measured surface tensions), were 1.3 J/m² too high on average, and their differences hardly beat predicting none (1.15 against 1.26 J/m²). The work functions of 41 faces, nearly all of elements, were 0.31 eV off, and 0.11 eV too low on average. Works between other compounds, and the distance, are unchecked. About a fifth of the library was added after this comparison: most of its magnets, ordered alloys and semimetals, every crystal of over 24 atoms, and those with Pr, Nd or a noble gas.", "properties": {"work of separation": {"bar": "missed, with an error in a change of 1.18 J/m², against a bar of 0.45 and 1.44 for predicting no change", "least_change_taken_as_resolved": "1.45 J/m²"}, "contact potential": {"bar": "missed, with an error in a change of 0.41 eV, against a bar of 0.30 and 0.82 for predicting no change", "least_change_taken_as_resolved": "0.45 eV"}}}, "known_limit": "Where our DFT code holds a lanthanide's 4f shell in the core, it uses pslibrary's PAW files with an added f projector. That projector was set by agreement with VASP, so a repeat in VASP isn't wholly independent.", "warnings": ["Cr₂AlC is taken to have no magnetic order, and so has no spin here, whether or not r²SCAN would give it a moment.", "The 4f electrons of Tb are held in the core, as for a trivalent atom, by pslibrary's PAW files with an added f projector that was set by agreement with VASP.", "Nothing tests how far the two crystals would react in time, or whether this interface could be grown. Other faces, endings or oxygen contents can give very different values."], "substrate": {"formula": "TbHg", "space_group": "Pm-3m", "lattice_lengths_A": [3.695, 3.695, 3.695], "face": "(111)", "cells_in_the_ending": 1, "outer_planes_before_relaxing": "Hg, Tb at 1.1 Å, Hg at 2.1 Å", "on_the_relaxed_bare_face": "each element's outermost atom lies at a depth of 0.0 Å for Hg and 0.8 Å for Tb", "bare_work_function_eV": 3.88}, "film": {"formula": "Cr2AlC", "space_group": "P6_3/mmc", "lattice_lengths_A": [2.824, 2.824, 12.603], "face": "(0001)", "cells_in_the_ending": 1, "outer_planes_before_relaxing": "Cr, C at 1.1 Å, Cr at 2.1 Å", "on_the_relaxed_bare_face": "each element's outermost atom lies at a depth of 0.0 Å for Cr, 1.0 Å for C and 4.1 Å for Al", "note": "The lattice lengths are the unstrained crystal's, and the bare levels the strained film's.", "bare_work_function_eV": 4.65}, "fit": "13 cells of Cr₂AlC(0001) on 4 of TbHg(111), with [2-750] along [10-1], in 94.6 Å² and 152 atoms; the film is strained by +2.6% and +2.6% in the plane and −2.2% along its normal", "values": {"work_of_separation_J_per_m2": 2.92, "shortest_distance_across_A": 2.62, "contact_potential_eV": 0.77}, "standard_errors": {"work_of_separation_J_per_m2": 0.04, "contact_potential_eV": 0.56, "shortest_distance_across_A": 0.1}, "definitions": {"work_of_separation_J_per_m2": "The energy to part the interface into two relaxed slabs, with the film still strained.", "shortest_distance_across_A": "The shortest distance between an atom of the substrate and one of the film.", "contact_potential_eV": "The film's work function less the substrate's, on the bare faces that join.", "standard_errors": "Rough allowances for tied endings, a field in a slab, charge in r²SCAN's bands or a semimetal's gap on the k-mesh. They aren't statistical, and leave out the method's own error."}, "search": ["the learned potential PET-MAD, with D3's dispersion, relaxed 64 placings of 4 pairs of endings, and has a work of separation of 2.86 J/m² for this one", "TbHg ends, before relaxing and in one cell of its face, in Hg, Tb at 1.1 Å, Hg at 2.1 Å", "Cr₂AlC ends, before relaxing and in one cell of its face, in Cr, C at 1.1 Å, Cr at 2.1 Å", "the potential has no spin, and was given Y in place of Tb"], "other_endings": ["in the same DFT with TbHg ending in Tb, Hg at 1.1 Å, Tb at 2.1 Å, which ranks 0.07 J/m² behind: contact potential +1.88 eV and work of separation 2.84 J/m², with a bare work function of 2.77 eV for TbHg and Cr–Tb nearest across (its joined cell's furthest atom, of Tb, moved 0.66 Å)", "in the same DFT with Cr₂AlC ending in Al, Cr at 2.1 Å, which ranks 0.43 J/m² behind: contact potential +0.64 eV and work of separation 2.44 J/m², with a bare work function of 4.52 eV for Cr₂AlC and Al–Hg nearest across (its joined cell's furthest atom, of Hg, moved 0.63 Å)", "another pair of endings ties with the first, in this ranking or in the potential's alone, so its values could have come first"], "bonding": "shortest distance across 2.62 Å (Cr–Hg, the film's atom first); contacts within 1.17 times their covalent radii and 0.7 Å of both atoms' shortest: Cr–Hg 12.7 per nm² at 2.62–2.88 Å, Cr–Tb 12.7 per nm² at 2.92–3.25 Å", "structure": {"cell_A": [[10.45, 0.0, 0.0], [-5.225, 9.05, 0.0], [0.0, 0.0, 38.4]], "symbols": "Tb Hg Tb Hg Tb Hg Tb Hg Tb Hg Tb Hg Tb Hg Tb Hg Tb Hg Tb Hg Tb Hg Tb Hg Tb Hg Tb Hg Tb Hg Tb Hg Tb Hg Tb Hg Tb Hg Tb Hg Tb Hg Tb Hg Tb Hg Tb Hg Al Cr C Cr Al Cr C Cr Al Cr C Cr Al Cr C Cr Al Cr C Cr Al Cr C Cr Al Cr C Cr Al Cr C Cr Al Cr C Cr Al Cr C Cr Al Cr C Cr Al Cr C Cr Al Cr C Cr Al Cr C Cr Al Cr C Cr Al Cr C Cr Al Cr C Cr Al Cr C Cr Al Cr C Cr Al Cr C Cr Al Cr C Cr Al Cr C Cr Al Cr C Cr Al Cr C Cr Al Cr C Cr Al Cr C Cr", "substrate_atoms": 48, "positions_from_the_learned_potential_A": [[5.22, 9.04, 7.23], [-0.0, 3.01, 7.92], [2.61, 1.5, 9.21], [5.22, 9.05, 10.29], [0.0, 3.01, 11.42], [2.61, 1.51, 12.46], [0.0, 0.0, 13.53], [-0.01, 3.08, 14.63], [2.55, 1.52, 15.61], [5.0, 8.9, 16.65], [0.24, 2.58, 18.2], [3.18, 1.47, 18.55], [7.83, 4.52, 7.23], [-2.62, 7.54, 7.92], [-0.01, 6.02, 9.21], [7.83, 4.52, 10.29], [-2.61, 7.54, 11.42], [-0.0, 6.03, 12.46], [-2.61, 4.53, 13.53], [-2.61, 7.55, 14.64], [0.04, 6.09, 15.61], [-2.37, 4.41, 16.65], [-2.6, 7.56, 18.04], [-0.34, 5.56, 18.55], [-0.01, 9.04, 7.23], [5.22, 3.01, 7.92], [7.83, 1.5, 9.21], [-0.0, 9.05, 10.29], [5.23, 3.01, 11.42], [7.84, 1.51, 12.46], [5.22, 0.0, 13.53], [5.19, 2.98, 14.63], [7.84, 1.51, 15.56], [5.22, 0.3, 16.67], [5.48, 3.46, 18.2], [7.83, 1.51, 18.52], [2.61, 4.52, 7.23], [2.61, 7.54, 7.92], [5.22, 6.02, 9.21], [2.61, 4.52, 10.29], [2.61, 7.54, 11.42], [5.22, 6.03, 12.46], [2.61, 4.53, 13.53], [2.67, 7.54, 14.63], [5.25, 5.98, 15.61], [2.61, 4.52, 16.82], [2.12, 7.54, 18.19], [5.0, 6.58, 18.56], [3.81, 5.69, 31.17], [3.41, 7.32, 29.04], [5.02, 6.85, 28.01], [3.81, 5.69, 26.95], [3.41, 7.31, 24.89], [3.81, 5.68, 22.82], [5.04, 6.85, 21.81], [3.43, 7.32, 20.8], [1.8, 7.78, 31.17], [6.63, 0.35, 29.04], [3.01, 8.94, 28.01], [1.8, 7.78, 26.95], [6.63, 0.35, 24.89], [1.8, 7.78, 22.81], [3.0, 8.95, 21.76], [6.63, 0.35, 20.75], [1.0, 5.0, 31.17], [0.6, 6.62, 29.04], [2.2, 6.16, 28.01], [1.0, 4.99, 26.95], [0.6, 6.62, 24.89], [1.02, 5.0, 22.81], [2.22, 6.15, 21.73], [0.6, 6.65, 20.78], [5.02, 0.82, 31.17], [4.62, 2.44, 29.04], [6.22, 1.98, 28.01], [5.02, 0.82, 26.95], [4.61, 2.45, 24.89], [5.03, 0.82, 22.83], [6.23, 1.99, 21.75], [4.6, 2.43, 20.8], [-1.01, 7.08, 31.17], [-1.41, 8.71, 29.04], [0.19, 8.24, 28.01], [-1.01, 7.08, 26.95], [-1.42, 8.71, 24.9], [-1.01, 7.11, 22.82], [0.19, 8.26, 21.75], [-1.42, 8.74, 20.76], [-1.81, 4.3, 31.17], [-2.22, 5.92, 29.04], [-0.61, 5.46, 28.01], [-1.81, 4.3, 26.95], [-2.21, 5.93, 24.9], [-1.82, 4.29, 22.83], [-0.61, 5.49, 21.81], [-2.19, 5.92, 20.76], [3.01, 2.91, 31.17], [2.61, 4.53, 29.04], [4.21, 4.07, 28.01], [3.01, 2.91, 26.95], [2.6, 4.53, 24.89], [2.99, 2.93, 22.82], [4.19, 4.07, 21.74], [2.61, 4.53, 20.69], [2.21, 0.12, 31.17], [1.8, 1.75, 29.04], [3.41, 1.28, 28.01], [2.2, 0.12, 26.95], [1.8, 1.75, 24.89], [2.19, 0.11, 22.83], [3.39, 1.28, 21.81], [1.78, 1.75, 20.79], [6.63, 6.39, 31.17], [-4.23, 8.01, 29.04], [-2.62, 7.55, 28.01], [6.63, 6.39, 26.95], [-4.23, 8.01, 24.9], [6.65, 6.38, 22.82], [-2.62, 7.55, 21.74], [-4.25, 8.0, 20.76], [5.82, 3.6, 31.17], [5.42, 5.23, 29.04], [7.03, 4.76, 28.01], [5.82, 3.6, 26.95], [5.42, 5.23, 24.89], [5.82, 3.61, 22.81], [7.04, 4.76, 21.75], [5.44, 5.21, 20.79], [0.2, 2.21, 31.17], [-0.21, 3.83, 29.04], [1.4, 3.37, 28.01], [0.2, 2.21, 26.95], [-0.2, 3.84, 24.89], [0.2, 2.21, 22.82], [1.41, 3.39, 21.74], [-0.22, 3.86, 20.8], [4.62, 8.48, 31.17], [9.44, 1.05, 29.04], [0.6, 0.59, 28.01], [4.62, 8.48, 26.95], [9.44, 1.06, 24.89], [4.61, 8.49, 22.83], [0.59, 0.58, 21.75], [9.44, 1.06, 20.75], [7.83, 1.52, 31.17], [7.43, 3.14, 29.04], [-1.41, 2.67, 28.01], [7.83, 1.51, 26.95], [7.43, 3.14, 24.89], [7.83, 1.52, 22.82], [-1.41, 2.67, 21.76], [7.43, 3.14, 20.75]], "relaxed_positions_A": [[5.22, 9.04, 7.23], [-0.0, 3.01, 7.92], [2.61, 1.5, 9.21], [5.22, 9.05, 10.29], [0.0, 3.01, 11.42], [2.61, 1.51, 12.46], [0.0, 0.0, 13.53], [-0.01, 3.11, 14.61], [2.55, 1.49, 15.6], [5.0, 8.91, 16.7], [0.27, 2.63, 18.19], [3.16, 1.44, 18.54], [7.83, 4.52, 7.23], [-2.62, 7.54, 7.92], [-0.01, 6.02, 9.21], [7.83, 4.52, 10.29], [-2.61, 7.54, 11.42], [0.0, 6.03, 12.46], [-2.61, 4.53, 13.53], [-2.61, 7.54, 14.55], [0.02, 6.11, 15.6], [-2.36, 4.39, 16.71], [-2.61, 7.54, 18.01], [-0.34, 5.6, 18.54], [-0.01, 9.04, 7.23], [5.22, 3.01, 7.92], [7.83, 1.5, 9.21], [-0.0, 9.05, 10.29], [5.23, 3.01, 11.42], [7.84, 1.51, 12.46], [5.22, 0.0, 13.53], [5.16, 2.95, 14.61], [7.84, 1.5, 15.56], [5.21, 0.28, 16.72], [5.43, 3.46, 18.19], [7.83, 1.51, 18.5], [2.61, 4.52, 7.23], [2.61, 7.54, 7.92], [5.22, 6.02, 9.21], [2.61, 4.52, 10.29], [2.61, 7.54, 11.42], [5.22, 6.03, 12.46], [2.61, 4.53, 13.53], [2.71, 7.51, 14.6], [5.28, 5.98, 15.6], [2.62, 4.52, 16.74], [2.14, 7.51, 18.19], [5.02, 6.55, 18.54], [3.82, 5.7, 31.12], [3.42, 7.32, 28.99], [5.02, 6.85, 27.97], [3.82, 5.69, 26.91], [3.41, 7.32, 24.86], [3.81, 5.67, 22.8], [5.04, 6.84, 21.83], [3.46, 7.31, 20.79], [1.81, 7.78, 31.12], [6.63, 0.36, 28.99], [3.01, 8.94, 27.97], [1.81, 7.78, 26.91], [6.64, 0.35, 24.86], [1.8, 7.79, 22.79], [3.0, 8.94, 21.73], [6.63, 0.37, 20.72], [1.01, 5.0, 31.12], [0.6, 6.62, 28.99], [2.21, 6.16, 27.97], [1.01, 5.0, 26.91], [0.6, 6.63, 24.86], [1.03, 5.01, 22.81], [2.22, 6.15, 21.71], [0.61, 6.61, 20.76], [5.03, 0.82, 31.12], [4.62, 2.45, 28.99], [6.23, 1.98, 27.97], [5.03, 0.82, 26.91], [4.63, 2.45, 24.86], [5.04, 0.81, 22.81], [6.23, 2.0, 21.73], [4.59, 2.41, 20.79], [-1.0, 7.09, 31.12], [-1.41, 8.71, 28.99], [0.2, 8.25, 27.97], [-1.0, 7.09, 26.91], [-1.41, 8.71, 24.86], [-1.01, 7.12, 22.79], [0.2, 8.25, 21.7], [-1.42, 8.76, 20.74], [-1.81, 4.3, 31.12], [-2.21, 5.93, 28.99], [-0.6, 5.46, 27.97], [-1.81, 4.3, 26.91], [-2.21, 5.93, 24.86], [-1.83, 4.29, 22.81], [-0.6, 5.49, 21.82], [-2.17, 5.91, 20.74], [3.02, 2.91, 31.12], [2.61, 4.53, 28.99], [4.22, 4.07, 27.97], [3.02, 2.91, 26.91], [2.61, 4.53, 24.87], [2.99, 2.93, 22.81], [4.2, 4.06, 21.72], [2.61, 4.53, 20.7], [2.21, 0.13, 31.12], [1.81, 1.75, 28.99], [3.42, 1.29, 27.97], [2.21, 0.12, 26.91], [1.8, 1.74, 24.86], [2.19, 0.11, 22.79], [3.4, 1.27, 21.82], [1.81, 1.76, 20.77], [6.63, 6.39, 31.12], [-4.22, 8.01, 28.99], [-2.61, 7.55, 27.97], [6.63, 6.39, 26.91], [-4.22, 8.01, 24.86], [6.66, 6.38, 22.8], [-2.62, 7.55, 21.69], [-4.26, 7.98, 20.74], [5.83, 3.61, 31.12], [5.43, 5.23, 28.99], [7.03, 4.77, 27.97], [5.83, 3.61, 26.91], [5.43, 5.23, 24.86], [5.84, 3.61, 22.79], [7.04, 4.76, 21.71], [5.41, 5.23, 20.77], [0.2, 2.21, 31.12], [-0.2, 3.84, 28.99], [1.41, 3.37, 27.97], [0.2, 2.21, 26.91], [-0.2, 3.83, 24.86], [0.19, 2.2, 22.79], [1.4, 3.39, 21.72], [-0.22, 3.89, 20.79], [4.63, 8.48, 31.12], [9.45, 1.05, 28.99], [0.6, 0.59, 27.97], [4.62, 8.48, 26.91], [9.44, 1.06, 24.86], [4.62, 8.5, 22.81], [0.6, 0.58, 21.7], [9.43, 1.05, 20.72], [7.84, 1.52, 31.12], [7.44, 3.14, 28.99], [-1.41, 2.68, 27.97], [7.84, 1.52, 26.91], [7.43, 3.14, 24.86], [7.84, 1.52, 22.79], [-1.4, 2.67, 21.72], [7.44, 3.14, 20.72]], "largest_force_eV_per_A": 0.066}, "run_times": ["structure search with the learned potential PET-MAD and D3 (152 atoms): 310 s on 16 vCPUs (AMD EPYC).", "r²SCAN+rVV10 relaxation of a slab in our DFT code, 7 runs (48 to 152 atoms): 80 to 541 s each on 16 vCPUs (AMD EPYC).", "r²SCAN+rVV10 single point of a slab in our DFT code, 7 runs (48 to 152 atoms): 71 to 526 s each on 16 vCPUs (AMD EPYC)."]}